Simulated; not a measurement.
{"material": "amorphous SiO₂/largely crystalline HfO₂ with an oxide layer of 75% B and 25% Sn", "family": "dipole layers between amorphous silica and largely crystalline hafnia", "design": {"dopant": "Sn", "codopant": "B", "share": 75}, "added_cations_1e14_per_cm2": {"B": 5.44, "Sn": 1.81}, "method": "Learned potentials made this structure. NEP89 quenched the two films, and PET-MAD relaxed them, and then, with every mass set to 25 u, melted the middle of the stack at 5000 K, held it at 3200 K for 4.5 ps, cooled it to 1400 K in 9 ps and then to 100 K, and relaxed it. r²SCAN at 500 eV (PAW, Γ point, dipole correction) then relaxed it for up to 12 steps, towards 0.12 eV/Å. Atoms tagged 0 stayed where the potentials put them, and those tagged 2 moved as one body. The undoped stacks' and crystalline oxides' values were calculated beforehand in the DFT code, with the same PAW files. A threshold shift is the vacuum step of a blank, which is the same stack with a layer of HfO₂, less this stack's.", "check_against_measurements": "This method missed its check: for six elements, differences between mean shifts were 0.32 V off, where 0.25 was allowed and predicting no change gives 0.44. That supports a large change's direction, and not its size. The other quantities are unchecked. No measured shift was compared for B. No measured shift was compared for Sn.", "limits": "There is no silicon channel, gate metal or fixed charge, and the layer was put at the interface by hand. The potentials have no explicit long-range electrostatics. PET-MAD's energies favour large dipoles more than r²SCAN's do, so it probably exaggerates differences between layers. The slab's free faces can set its gap. The melt's height is fixed by an assumed volume for each oxide, which the added thickness mostly repeats.", "note": "This is one small glass. Its step scatters from glass to glass by 0.6 to 1.2 V, depending on the layer, so only the mean of many is a prediction. A state's shares are as the DFT code divides it among the atoms, and another division would give other shares.", "zero_of_the_shifts": "The blank only adds HfO₂ to HfO₂, which should shift nothing, yet its vacuum step lies 0.26 ± 0.05 V from that of the stack with no layer, for an unknown cause. So the zero of these shifts is unsure by about that much, and those from the blank were mostly more negative than the measured ones. This layer's mean shift is negative from the blank and positive from the stack with no layer, so the calculation doesn't show which way it moves a threshold.", "threshold_shift_of_all_cells_V": {"mean": -0.013, "standard_error": 0.08, "cells": 111, "mean_from_the_stack_with_no_layer": 0.24}, "r2SCAN": {"vacuum_step_hafnia_less_silica_eV": -1.435, "slab_gap_eV": 3.311, "highest_filled_state_shares": {"O": 0.95, "Si": 0.01, "Hf": 0.03, "B": 0.02, "Sn": 0.0}, "lowest_empty_state_shares": {"O": 0.58, "Si": 0.02, "Hf": 0.03, "B": 0.03, "Sn": 0.35}, "threshold_shift_V": -0.242, "largest_force_left_eV_per_angstrom": 0.61, "dopants": {"B": {"effective_coordination_number": 2.98, "oxygen_bond_angstrom": 1.371, "share_of_its_oxygens_on_Si": 0.5, "share_of_its_oxygens_on_Hf": 0.39}, "Sn": {"effective_coordination_number": 4.43, "oxygen_bond_angstrom": 1.988, "share_of_its_oxygens_on_Si": 0.12, "share_of_its_oxygens_on_Hf": 0.5}}, "Si_O_Si_bridges": 42, "oxygens_on_one_Si": 12, "O_O_bonds": 0}, "structure_from_the_learned_potentials": {"cell_angstrom": [10.5, 10.5, 29.0], "elements": "O O O O Si O O Si Si Si O O Si O O O O Si Si O O O O O Si Si O Si O O O O O Si Si Si O Si Si Si Si O O O O O O Si O O O O O O O O O O Si Si Si O O Si O O Si O O O Si O O O Hf O O Hf O O O Hf O O Hf O Hf Hf O O O O Hf Hf Hf O O O Hf Hf O O O O O O O Hf Hf Hf Hf O O Hf Hf O O O O Hf O O Hf Hf O Hf O Hf O O O Hf O O O O O O Hf O O O O O O O B O O O B O O O B O Sn O O B B B Sn O O", "tags": "010010111110011101101110100110101000000001110010011010100001000001101110212112121222212221121112211222222211111112221111121121121212121222221211111111111111111111111", "positions_angstrom": [[6.782, 2.084, 7.668], [0.622, 7.62, 12.55], [2.41, 1.189, 8.465], [6.141, 0.869, 5.428], [1.103, 2.728, 11.582], [6.708, 7.78, 6.696], [4.764, 8.043, 12.255], [9.336, 0.946, 12.128], [10.392, 5.088, 9.944], [4.841, 9.266, 13.42], [4.007, 3.829, 14.342], [4.824, 8.987, 5.549], [7.979, 6.825, 7.114], [4.968, 2.681, 12.15], [4.49, 6.216, 10.041], [0.362, 3.626, 10.442], [10.348, 5.186, 8.35], [2.453, 0.492, 9.913], [8.212, 7.065, 10.102], [9.706, 1.882, 8.07], [1.466, 1.299, 10.897], [8.967, 8.146, 11.072], [8.874, 5.586, 10.334], [5.014, 4.557, 7.865], [4.819, 2.093, 10.636], [10.426, 5.354, 6.734], [1.465, 5.712, 6.282], [0.806, 1.811, 15.824], [2.094, 9.442, 9.555], [2.702, 5.34, 8.56], [0.864, 6.134, 10.75], [10.083, 3.88, 6.178], [2.527, 9.886, 16.09], [9.359, 0.531, 8.904], [7.016, 2.098, 6.055], [4.957, 0.007, 6.156], [5.346, 5.989, 5.606], [6.513, 0.741, 8.525], [1.21, 9.049, 8.188], [5.143, 7.518, 6.216], [9.977, 2.309, 6.524], [6.724, 6.918, 10.816], [9.86, 9.995, 12.702], [0.564, 3.342, 15.372], [9.336, 6.486, 6.239], [7.905, 10.429, 8.543], [3.882, 0.769, 10.587], [2.366, 6.455, 7.433], [0.948, 1.643, 6.189], [3.405, 9.983, 13.816], [6.148, 1.442, 9.961], [7.331, 5.355, 7.304], [9.558, 6.127, 15.592], [8.602, 1.874, 5.715], [4.164, 3.44, 9.921], [1.222, 7.476, 7.978], [6.362, 3.542, 5.655], [3.753, 7.246, 7.079], [2.174, 0.802, 6.869], [5.198, 6.665, 11.444], [5.979, 4.816, 6.584], [10.334, 9.829, 8.463], [5.356, 10.391, 7.754], [4.13, 4.898, 9.181], [1.809, 9.721, 6.841], [2.44, 3.482, 12.221], [3.997, 3.878, 12.732], [3.577, 0.885, 6.048], [9.3, 0.871, 10.497], [4.695, 5.348, 12.357], [9.685, 8.399, 12.52], [8.545, 7.534, 8.434], [7.709, 5.454, 21.746], [7.869, 4.243, 17.383], [2.457, 6.573, 22.042], [2.397, 6.735, 19.902], [0.744, 6.744, 17.916], [9.459, 1.322, 22.044], [9.505, 7.137, 19.866], [7.707, 7.98, 21.554], [6.414, 1.434, 14.709], [4.207, 3.99, 23.142], [4.199, 2.733, 21.559], [5.958, 7.946, 23.505], [2.457, 1.325, 22.044], [4.148, 6.378, 18.118], [5.959, 6.572, 22.037], [4.206, 9.239, 23.14], [2.46, 5.139, 23.572], [8.124, 9.84, 18.723], [0.398, 9.651, 18.153], [0.704, 7.98, 21.556], [7.583, 8.088, 19.536], [2.628, 0.038, 17.977], [4.306, 2.705, 19.458], [5.96, 5.138, 23.566], [0.705, 2.731, 21.561], [2.521, 9.233, 19.558], [5.994, 0.05, 18.183], [5.958, 1.322, 22.042], [9.458, 2.695, 23.514], [2.455, 7.947, 23.512], [5.957, 10.386, 23.569], [2.458, 10.388, 23.57], [4.207, 0.208, 21.75], [7.707, 2.73, 21.558], [5.821, 3.984, 19.088], [9.451, 5.564, 18.166], [7.717, 2.916, 19.288], [0.814, 2.672, 19.309], [4.222, 7.999, 19.406], [8.092, 3.766, 14.414], [5.445, 8.591, 14.733], [0.707, 9.235, 23.141], [7.708, 9.235, 23.139], [9.458, 10.385, 23.57], [5.983, 7.126, 16.408], [2.408, 1.443, 19.848], [5.981, 6.734, 19.839], [9.245, 10.002, 17.062], [8.917, 7.635, 13.769], [7.708, 0.205, 21.752], [2.337, 5.417, 18.072], [6.078, 5.684, 17.768], [9.457, 7.944, 23.508], [0.841, 8.087, 19.426], [2.697, 3.94, 19.364], [7.709, 3.988, 23.139], [6.069, 1.523, 19.91], [9.457, 5.138, 23.568], [4.3, 1.359, 17.95], [0.708, 3.987, 23.145], [8.976, 4.436, 19.686], [5.957, 2.698, 23.51], [1.858, 1.144, 14.734], [0.708, 0.204, 21.751], [0.71, 5.452, 21.752], [2.456, 2.697, 23.516], [9.46, 6.571, 22.039], [4.199, 7.982, 21.556], [9.509, 1.807, 19.709], [4.207, 5.456, 21.751], [0.536, 4.22, 18.055], [6.726, 9.432, 16.596], [9.375, 8.431, 15.955], [5.45, 4.158, 16.236], [2.617, 10.47, 14.872], [0.289, 5.233, 12.86], [4.336, 9.333, 17.868], [7.814, 6.766, 18.044], [9.285, 7.403, 15.092], [10.355, 2.204, 12.566], [7.28, 1.704, 17.52], [7.898, 1.21, 12.811], [4.154, 4.211, 15.642], [3.119, 4.612, 16.408], [7.101, 2.911, 15.884], [9.878, 1.021, 15.958], [5.918, 10.401, 12.933], [6.053, 8.389, 15.933], [6.738, 0.873, 13.5], [0.62, 6.327, 12.085], [9.861, 4.519, 14.418], [5.894, 9.251, 19.755], [1.39, 1.735, 17.404]]}, "structure_after_r2SCAN": {"cell_angstrom": [10.5, 10.5, 29.0], "elements": "O O O O Si O O Si Si Si O O Si O O O O Si Si O O O O O Si Si O Si O O O O O Si Si Si O Si Si Si Si O O O O O O Si O O O O O O O O O O Si Si Si O O Si O O Si O O O Si O O O Hf O O Hf O O O Hf O O Hf O Hf Hf O O O O Hf Hf Hf O O O Hf Hf O O O O O O O Hf Hf Hf Hf O O Hf Hf O O O O Hf O O Hf Hf O Hf O Hf O O O Hf O O O O O O Hf O O O O O O O B O O O B O O O B O Sn O O B B B Sn O O", "tags": "010010111110011101101110100110101000000001110010011010100001000001101110212112121222212221121112211222222211111112221111121121121212121222221211111111111111111111111", "positions_angstrom": [[6.782, 2.084, 7.668], [0.822, 7.822, 12.271], [2.41, 1.189, 8.465], [6.141, 0.869, 5.428], [1.232, 2.736, 11.519], [6.708, 7.78, 6.696], [4.866, 7.984, 12.067], [9.464, 0.994, 12.063], [10.541, 5.144, 9.925], [4.948, 9.244, 13.134], [4.041, 3.743, 14.27], [4.824, 8.987, 5.549], [7.979, 6.825, 7.114], [5.059, 2.628, 12.112], [4.542, 6.212, 9.992], [0.524, 3.686, 10.41], [10.348, 5.186, 8.35], [2.494, 0.462, 9.892], [8.312, 7.073, 10.083], [9.706, 1.882, 8.07], [1.531, 1.279, 10.888], [9.018, 8.249, 10.972], [9.067, 5.658, 10.424], [5.014, 4.557, 7.865], [4.865, 2.081, 10.598], [10.426, 5.354, 6.734], [1.465, 5.712, 6.282], [1.043, 1.861, 15.328], [2.118, 9.422, 9.541], [2.702, 5.34, 8.56], [1.078, 6.24, 10.556], [10.083, 3.88, 6.178], [2.659, 9.868, 15.551], [9.359, 0.531, 8.904], [7.016, 2.098, 6.055], [4.957, 0.007, 6.156], [5.346, 5.989, 5.606], [6.513, 0.741, 8.525], [1.21, 9.049, 8.188], [5.143, 7.518, 6.216], [9.977, 2.309, 6.524], [6.837, 6.82, 10.764], [9.994, 10.062, 12.645], [0.883, 3.425, 14.945], [9.336, 6.486, 6.239], [7.905, 10.429, 8.543], [3.938, 0.756, 10.517], [2.366, 6.455, 7.433], [0.948, 1.643, 6.189], [3.516, 10.006, 13.304], [6.202, 1.446, 9.956], [7.331, 5.355, 7.304], [9.77, 6.071, 15.324], [8.602, 1.874, 5.715], [4.194, 3.436, 9.916], [1.222, 7.476, 7.978], [6.362, 3.542, 5.655], [3.753, 7.246, 7.079], [2.174, 0.802, 6.869], [5.317, 6.591, 11.361], [5.979, 4.816, 6.584], [10.334, 9.829, 8.463], [5.356, 10.391, 7.754], [4.13, 4.898, 9.181], [1.809, 9.721, 6.841], [2.554, 3.476, 12.151], [4.1, 3.838, 12.665], [3.577, 0.885, 6.048], [9.384, 0.916, 10.459], [4.82, 5.287, 12.287], [9.837, 8.48, 12.361], [8.545, 7.534, 8.434], [8.052, 5.3, 21.102], [8.354, 3.995, 16.842], [2.8, 6.419, 21.399], [2.765, 6.627, 19.294], [1.151, 6.667, 17.331], [9.802, 1.167, 21.4], [9.848, 7.005, 19.22], [8.05, 7.826, 20.91], [6.491, 1.332, 14.459], [4.55, 3.835, 22.499], [4.542, 2.578, 20.916], [6.301, 7.791, 22.862], [2.8, 1.17, 21.4], [4.472, 6.331, 17.409], [6.303, 6.417, 21.394], [4.55, 9.084, 22.497], [2.803, 4.985, 22.929], [8.48, 9.719, 18.282], [0.724, 9.68, 17.681], [1.048, 7.825, 20.913], [7.903, 7.938, 18.906], [2.925, -0.02, 17.427], [4.611, 2.681, 18.76], [6.304, 4.983, 22.922], [1.049, 2.576, 20.918], [2.856, 9.115, 18.967], [6.286, -0.043, 17.629], [6.302, 1.168, 21.399], [9.802, 2.54, 22.87], [2.798, 7.792, 22.868], [6.301, 10.232, 22.925], [2.802, 10.234, 22.926], [4.55, 0.053, 21.107], [8.05, 2.575, 20.915], [6.22, 3.881, 18.493], [9.853, 5.474, 17.607], [8.122, 2.78, 18.714], [1.133, 2.608, 18.753], [4.546, 7.904, 18.769], [8.35, 3.766, 13.896], [5.421, 8.688, 14.541], [1.051, 9.081, 22.498], [8.052, 9.08, 22.496], [9.802, 10.23, 22.927], [6.421, 6.944, 15.699], [2.742, 1.34, 19.205], [6.268, 6.604, 19.202], [9.54, 10.102, 16.66], [9.134, 7.611, 13.566], [8.052, 0.051, 21.108], [2.698, 5.284, 17.677], [6.389, 5.557, 17.152], [9.8, 7.789, 22.865], [1.161, 8.026, 18.798], [2.944, 3.873, 19.056], [8.053, 3.834, 22.495], [6.362, 1.418, 19.273], [9.8, 4.983, 22.924], [4.633, 1.258, 17.336], [1.052, 3.832, 22.502], [9.446, 4.246, 19.118], [6.3, 2.543, 22.867], [2.026, 1.168, 14.204], [1.052, 0.049, 21.107], [1.053, 5.298, 21.109], [2.8, 2.542, 22.872], [9.803, 6.417, 21.396], [4.542, 7.828, 20.913], [9.855, 1.616, 19.094], [4.55, 5.302, 21.108], [0.946, 4.165, 17.494], [7.092, 9.235, 16.152], [9.742, 8.414, 15.704], [5.961, 3.993, 15.684], [2.745, 10.483, 14.354], [0.678, 5.459, 12.735], [4.628, 9.257, 17.258], [8.116, 6.537, 17.494], [9.541, 7.382, 14.871], [10.443, 2.286, 12.486], [7.782, 1.437, 16.979], [8.003, 1.225, 12.668], [4.578, 3.839, 15.493], [3.807, 3.873, 16.619], [7.585, 2.725, 15.386], [10.074, 1.145, 15.439], [6.094, 10.309, 12.635], [6.332, 8.272, 15.464], [6.838, 0.785, 13.256], [0.884, 6.508, 11.881], [10.096, 4.538, 14.034], [6.209, 9.107, 19.139], [1.672, 1.686, 16.859]]}, "run_times": ["melt and quench of 2 cells with the learned potential PET-MAD, 64 runs (165 atoms): 3,891 to 7,274 s each on 4 vCPUs (AMD EPYC).", "r²SCAN relaxation, 127 runs (165 atoms): 132 to 909 s each on 16 vCPUs (AMD EPYC, Intel Xeon).", "HSE06 single point, 4 runs (165 atoms): 714 to 772 s each on 16 vCPUs (Intel Xeon)."]}